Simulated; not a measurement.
{"formula": "NaInWF6", "space_group": "P-31c", "property": "electric field gradients and quadrupole couplings", "method": {"name": "r²SCAN+U (U = 3 eV on W)", "program": "dft", "known_error": "In our tests on 74 crystals, none a known magnet or with a U, 83 quadrupole couplings lay typically 10% from the measured ones, but small ones can be far off, and in four salts with nearly degenerate d orbitals Fe's Mössbauer splittings were mostly 1.6 to 3 times too large."}, "notes": ["The gradients are for atoms at rest. Vzz is the tensor's principal value of largest size. A coupling is the size of eQVzz/h, for the isotope's tabulated quadrupole moment Q (Stone, IAEA, INDC(NDS)-0833, 2021).", "Spin–orbit coupling is left out, which can move the gradients at and beside In and W. In our tests it moved some heavy elements' by next to nothing, and Bi's in Bi₂Se₃ by over half.", "We haven't compared a gradient at W with measurement, so the known error doesn't cover it.", "The gradients are those of the magnetic state, whose order, uneven filling of the orbitals or slight distortion can give a site a gradient or an asymmetry that the structure's symmetry forbids. Where it makes a site's atoms differ, the largest is given. An NQR line leaves out the hyperfine field of that order, which would split it.", "The remaining notes are on the crystal's structure and ground state.", "The gap in r²SCAN+U may be too narrow, but a U on Mo or W can also open a gap in a crystal that is really a metal.", "The magnetic orders were compared without spin–orbit coupling, which is strong on W, and can change which is lowest.", "r²SCAN+U can choose the wrong magnetic order, or give one to a crystal that really has none."], "caution": "The crystal's structure or ground state is in some doubt; see the notes after the results.", "structure": {"cell": {"a": 5.741, "c": 11.502}, "sites": [["Na", "2c", "1/3", "2/3", 0.25], ["In", "2b", 0, 0, 0], ["W", "2d", "2/3", "1/3", 0.25], ["F", "12i", 0.043, 0.3908, 0.6514]], "relaxed_in": "r²SCAN+U (U = 3 eV on W)", "starting_structure": "a calculated one from the Alexandria database"}, "values": {"sites": {"Na": {"Vzz_1e21_V_per_m2": 0.38, "asymmetry": 0.0, "isotope": "23Na", "quadrupole_coupling_size_MHz": 0.943, "highest_NQR_line_MHz": 0.472}, "In": {"Vzz_1e21_V_per_m2": -1.5, "asymmetry": 0.0, "Vzz_axis": "along c", "isotope": "115In", "quadrupole_coupling_size_MHz": 27.9, "highest_NQR_line_MHz": 4.66}, "W": {"Vzz_1e21_V_per_m2": 39.3, "asymmetry": 0.0}, "F": {"Vzz_1e21_V_per_m2": 8.04, "asymmetry": 0.4}}}, "ground_state": {"method": "r²SCAN+U", "program": "dft", "energy_above_hull_meV_per_atom": 131, "magnetic_order": "ferromagnetic", "kind_of_order_is_decided_in_this_method": false}, "notes_on_the_results": {"notes": ["By Löwdin's projections, In's p orbital along the axis of Vzz holds 0.17 electrons, and the two across it 0.14 each on average. These counts move charge from anions to cations, so they compare only between sites with like neighbours, and to about 0.03 electron. In our tests an imbalance of under 0.2 electron followed the gradient poorly.", "The remaining notes are on the crystal's structure and ground state.", "The lowest calculated mixture of competing phases rests on the fitted energy of W, with which that metal's compounds are usually off by 0.1 eV for each of its atoms, and seldom by over 0.3. Alloys and other metal-rich compounds of W are left out in r²SCAN+U, and one of them might lower the mixture.", "The magnetic order is undecided, since the lowest states are too close to rank with confidence.", "The gap depends on the order: in r²SCAN+U and on the same k-points, another state, with opposed spins and no net moment, has a gap that is 0.19 eV wider.", "The electrons with a U may settle in several states, and this is the lowest that a search found in this cell."]}, "run_times": {"this_property": ["r²SCAN+U single point with electric field gradients (18 atoms, 150 k-points, spin-polarised): 26 s on 16 vCPUs (Intel Xeon).", "r²SCAN+U single point (18 atoms, 150 k-points, spin-polarised): 34 s on 16 vCPUs (Intel Xeon).", "Together these used 16 vCPU-minutes."]}}